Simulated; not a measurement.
{"film": "amorphous InGaZnO₄", "defect": "one added H", "method": "Plane-wave PAW DFT in VASP 6.6.1, with the potentials In_d, Ga_d_GW, Zn, O and H, at 450 eV, in a periodic amorphous cell of about 72 metal atoms, made self-consistent at the one k-point (¼, ¼, ¼). Each run begins with a rough one in PBEsol, which in a charged cell gives a BRMIX warning, as it starts from neutral atoms. Every run is a single point at a structure that r²SCAN relaxed in our DFT code, in a cell that a learned potential had quenched. A defect's structure is a minimum from a search about one site. It needn't be the lowest there, nor its charge the stable one. The cell has one defect for about 100 O, and a uniform background cancels any charge. Its O are matched to the perfect film's by the least movement, which also names any vacant site, and a distance from the defect is from the nearest of that site and its H. r²SCAN and LAK are meta-GGAs, and HSE06 is a screened hybrid. A shift is a core electron's binding energy, as XPS sees it, less its element's mean in the perfect cell. An initial-state shift has no hole, and is that of the depth of r²SCAN's 1s level, for the metals too. A shift with the hole comes from the cost in total energy of taking an electron from one atom's O 1s, In 3d, Ga 2p or Zn 2p shell and out of the cell, while the valence electrons relax, without spin, and the atoms and the other core electrons are held. That cost less the 1s level's depth is set against its mean over eight O, or two atoms of that metal, drawn at random from the perfect cell, and the difference is added to the initial-state shift. A defect's cell is aligned with the perfect one on the levels of the half of the atoms that lie furthest from the defect. The atoms described are any hydroxyl's O, the nearest metal to any H on metal and, where electrons are trapped, the nearby metal or pair of metals whose spheres gain most s electrons in r²SCAN. Beside an H, those must also match the metals that hold the electrons in our DFT code. If that leaves no O or no metal, the most changed one is added, which is that within 4 Å whose 1s level the defect moves most, up or down. In, Ga and Zn count as bonded to O within 2.65, 2.35 and 2.5 Å, and to H within 2.45, 2.2 and 2.25, and H to O within 1.3.", "film's_making": "The film is modelled by 8 cubic, periodic and stoichiometric cells of 168 atoms, with no surface and no hydrogen of their own. A learned potential cooled each from a melt, at 10 K/ps from 1,900 to 700 K, at no pressure. r²SCAN relaxed the cells to zero pressure, though a cube keeps a shear stress of about 1 GPa, and aged them: it put a vacancy (neutral, and +2) or a proton at each O, or a hydride beside each metal atom, relaxed, undid that and relaxed again, and kept any form that was over 0.04 eV lower with no O–O or metal–metal bond. A wider search can still find lower ones. A sputtered or ALD film isn't made so, and its structure may differ.", "known_errors": "An initial-state shift can have the wrong sign beside a defect: in our first 450 or so defects, r²SCAN's hole added 0.4 to 1.0 eV at a hydroxyl, and took 0.3 to 1.0 eV from a metal with trapped electrons, 0.2 ± 0.1 from a hydride's metal and 0.1 ± 0.2 from an O beside a vacancy. Beside a charged defect that was alone, with no free carriers, the shifts would be roughly 0.2 eV higher for each positive charge and lower for each negative one, which can be 100% of them, and that isn't added. The few drawn atoms leave the zero of the shifts with a hole unsure by about 0.04 eV, or 8% of a shift of 0.5 eV. In five defects' cells, a cutoff of 600 eV or four k-points moved r²SCAN's shifts by at most 0.01 eV, or 2% of their mean size. Between gases, such shifts were within about 5% of those of PySCF with all electrons, though each metal had only two or three gases. No larger cell was tried, and no second code has repeated a film.", "lab_check": "Against hydroxyls' measured O 1s shifts in eight crystalline hydroxides and oxyhydroxides, r²SCAN's were 14% (0.16 eV) off on average, mostly too small, which passes our bar of 25%. LAK's and HSE06's were 12% off. In amorphous InGaZnO₄, ZnGa₂O₄ and ZnAl₂O₄, seven separations of O 1s from a metal's line, less the same in that metal's own oxide, were 92% (0.23 eV) off in r²SCAN, which misses that bar, though the sources themselves scatter by 0.1 to 0.3 eV. The shifts of metal–metal bonds in GaSe and InSe had the right sign and were 33% too small, but are too few for a test. No shift at a vacancy or a hydride was checked.", "series": "XPS shifts: added H atoms in amorphous InGaZnO₄", "cell": {"name": "cell 8, site 93", "atoms_with_no_defect": "In24 Ga24 Zn24 O96", "side_Å": 12.92, "film's_density_g/cm³": 5.84}, "charge": "−1", "hydrogen_is": "H on metal", "atoms_within_4_Å_of_the_defect_or_described_below,_by_their_numbers_in_this_cell,_xyz_in_Å": "H 168: 0.00 0.00 0.00; Ga 31: -0.59 -0.11 1.65; In 14: 0.68 1.54 -1.03; O 102: 1.28 -0.04 2.11; O 72: -1.36 1.54 -1.43; O 118: -1.63 1.48 1.49; O 146: -0.57 -1.99 1.68; O 81: 2.08 -1.52 -1.09; Ga 44: -2.61 1.20 -0.13; In 0: 2.85 -0.38 0.63; In 4: -1.37 -0.22 -2.62; O 148: -1.80 -1.95 -1.36; Ga 34: -1.12 -2.83 0.19; O 140: -2.97 -0.58 0.66; O 93: 2.67 1.55 -0.29; O 109: 0.66 0.57 -3.00; O 156: 0.65 3.18 0.57; Zn 49: 1.24 -2.05 2.52; O 161: -1.12 -0.08 3.52; O 114: 0.22 -3.75 -0.69; Ga 39: 1.97 -3.26 -0.47; O 138: 2.50 -2.71 1.23; In 7: 1.93 -1.24 -3.19; Ga 29: -3.57 -1.38 -0.94; O 139: -3.51 0.19 -1.86", "about_this_form": ["This form came from a search for H on metal, which usually isn't the lowest at this charge: in r²SCAN a hydroxyl beside a metal–metal bond is often lower."], "atoms": [{"line": "O 1s of atom 72", "is": "the most changed O within 4 Å", "neighbours_(and_how_many_O_each_metal_has)": "Ga at 1.84 Å (5 O), In at 2.09 Å (5 O), In at 2.13 Å (6 O)", "from_the_defect_Å": 2.51, "in_the_perfect_film": "Ga at 1.97 Å (5 O), In at 2.06 Å (5 O), Ga at 2.17 Å (5 O), In at 2.22 Å (6 O)", "moved_from_there_Å": 1.52, "initial-state_shift_in_r²SCAN_eV": -0.42, "of_which_the_change_from_the_perfect_film_eV": -0.92, "shift_with_the_hole_eV": {"r²SCAN": -0.54, "LAK": -0.53, "HSE06": -0.55}}, {"line": "Ga 2p of atom 31", "is": "the nearest metal to an H on metal", "neighbours": "O at 1.89, 1.90, 1.93 and 1.94 Å; H at 1.76 Å; nearest metal Zn at 2.81 Å", "from_the_defect_Å": 1.76, "in_the_perfect_film": "O at 1.86, 1.91, 1.93, 1.95 and 2.17 Å; nearest metal Ga at 2.76 Å", "moved_from_there_Å": 0.21, "initial-state_shift_in_r²SCAN_eV": 0.17, "of_which_the_change_from_the_perfect_film_eV": -0.12, "shift_with_the_hole_eV": {"r²SCAN": -0.02, "LAK": 0.0, "HSE06": -0.02}}], "other_atoms_within_4_Å": {"columns": "the atom (and its neighbours), its distance from the defect in Å, its initial-state shift in r²SCAN, and the change in that from the perfect film, in eV", "rows": ["In 14 (5 O and 1 H, was 5 O) 1.97 0.02 -0.39", "O 102 (In2GaZn) 2.47 0.04 -0.20", "O 118 (In2Ga2) 2.66 0.01 0.03", "O 146 (Ga2Zn) 2.67 0.07 0.03", "O 81 (In2Ga) 2.80 -0.32 -0.19", "Ga 44 (5 O) 2.88 -0.10 -0.30", "In 0 (6 O) 2.94 0.10 -0.01", "In 4 (6 O) 2.97 0.17 -0.13", "O 148 (InGa2Zn) 2.98 0.43 0.10", "Ga 34 (4 O) 3.05 0.00 0.08", "O 140 (Ga3) 3.10 0.27 -0.03", "O 93 (In3Ga) 3.10 0.10 -0.13", "O 109 (In4) 3.12 -0.23 -0.28", "O 156 (In2Ga2) 3.29 -0.04 -0.15", "Zn 49 (4 O) 3.48 0.10 -0.05", "O 161 (In2Ga) 3.70 -0.15 0.03", "O 114 (Ga2Zn) 3.82 0.24 -0.06", "Ga 39 (4 O) 3.83 0.04 -0.06", "O 138 (InGa2Zn) 3.89 0.51 -0.01", "In 7 (6 O) 3.93 -0.35 -0.19", "Ga 29 (4 O) 3.94 0.04 -0.20", "O 139 (In2Ga2) 3.98 -0.31 -0.53"]}, "initial-state_shifts_in_r²SCAN_of_the_cell's_96_O": {"mean_change_from_the_perfect_film_of_the_14_within_4_Å_eV": -0.17, "greatest_eV": {"here": 0.75, "at_the_same_sites_in_the_perfect_film": 0.99}, "number_over_+0.8_eV": {"here": 0, "at_the_same_sites_in_the_perfect_film": 1}}, "rough_addition_to_the_shifts_beside_the_defect_if_it_were_alone,_with_no_background_or_free_carriers,_as_a_point_charge_in_the_film's_calculated_static_permittivity_eV": -0.2, "mean_seconds_for_one_hole_on_16_vCPUs,_with_the_last_two_starting_from_r²SCAN's_orbitals": {"the start in PBEsol": 300, "r²SCAN": 588, "LAK": 628, "HSE06": 3294}, "run_times": ["r²SCAN ground state, with core levels and field gradients, in VASP, 2 runs (168 to 169 atoms): 492 to 818 s each on 16 vCPUs (AMD EPYC).", "single points with a core hole in r²SCAN, then LAK, then HSE06, in VASP, 2 runs (169 atoms): 4,561 to 5,062 s each on 16 vCPUs (AMD EPYC).", "LAK ground state, with core levels and field gradients, in VASP (169 atoms): 1,001 s on 16 vCPUs (AMD EPYC).", "HSE06 ground state, with core levels and field gradients, in VASP (169 atoms): 3,211 s on 16 vCPUs (AMD EPYC)."]}